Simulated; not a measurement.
{"formula": "Ca2MgAu3", "space_group": "P-3m1", "property": "optical response and colour of a metal", "method": {"name": "r²SCAN", "program": "dft", "known_error": "In our tests on 21 metals, its reflectance near 633 nm missed the measured one by 4 percentage points in the median, but by 19 to 28 in copper, TiN and AuAl₂, and in an earlier test by 38 in VN."}, "notes": ["The spectrum is that of independent particles, without local fields or spin–orbit coupling. The free electrons' damping isn't calculated, but taken as 0.1 eV. The transitions between bands are smeared by 0.1 eV, and their lifetimes, which would smooth peaks and dips, are left out.", "A reflectance is a flat surface's at normal incidence, and the colour is that of its mirror reflection in daylight. They and ε are means over polarisations. The film is free-standing and has that mean ε, and the sunlight is AM1.5G. The sphere is far smaller than the wavelength, and a value for a range is a mean over photon energy.", "r²SCAN puts the filled d bands of Au too high, so any transitions from them begin too low, in a true metal by some tenths of an eV.", "The lowest plasmon is taken as the first energy at which ε₁ rises through zero with an ε₂ under 2, or under 5 if that zero is sharp. The strongest peak of energy loss can lie far higher. Over 8 eV ε₁ often grazes zero, so the plasmon can be many eV wide, and another zero could have counted. Its energy hasn't been tested against measurement."], "values": {"unscreened_plasma_energy_of_free_electrons_eV": 4.94, "polarisation_of_plasmon_and_onset": "none, as they are those of the mean ε", "lowest_plasmon_eV": 11.13, "interband_onset_eV": null, "reflectance_percent": {"450 nm": 67, "550 nm": 71, "633 nm": 74, "650 nm": 75}, "permittivity_at_633_nm": {"ε1": -12, "ε2": 8.7}, "interband_ε2": {"0.5 eV": 125, "0.75 eV": 54, "1 eV": 26, "1.25 eV": 14, "1.5 eV": 10, "2 eV": 8.3, "3 eV": 3.6, "5 eV": 4.3}, "plasmonic_quality_−ε1/ε2_at_633_nm": 1.3, "colour_CIELAB": {"L*": 88, "a*": 1, "b*": 4, "C*": 4}, "sunlight_absorbed_by_an_opaque_piece_percent": 23, "daylight_through_a_10_nm_film_percent": 42, "width_of_hyperbolic_range_eV": 0.0, "absorption_of_a_small_sphere_in_water_um2_per_um3": {"400 to 700 nm": 37, "700 to 1350 nm": 3.0}, "mean_interband_ε2_from_800_to_2500_nm": 38}, "structure": {"cell": {"a": 4.993, "c": 12.059}, "sites": [["Ca", "1a", 0, 0, 0], ["Ca", "1b", 0, 0, 0.5], ["Ca", "2d", "1/3", "2/3", 0.1781], ["Mg", "2d", "1/3", "2/3", 0.6628], ["Au", "2c", 0, 0, 0.2539], ["Au", "2d", "1/3", "2/3", 0.4263], ["Au", "2d", "1/3", "2/3", 0.9043]], "relaxed_in": "r²SCAN", "starting_structure": "a calculated one from the Alexandria database"}, "ground_state": {"method": "r²SCAN", "program": "dft", "energy_above_hull_meV_per_atom": 50, "magnetic_order": "none"}, "notes_on_the_results": {"notes": ["The free electrons' plasma energy is 4.94 eV (4.9 across c and 5.0 along c). The mean ε₁ first rises through zero at 3.71 eV, but with an ε₂ of 3.7 that is too damped to count as a plasmon. With such a loss a zero counts only if its width is under a fifth of its energy, and this one's width is more than that energy. The lowest zero that is sharp, or has little loss, is the plasmon at 11.13 eV.", "Up to 8 eV, the mean ε₂ of the transitions between bands has a local peak of 4.4 at 4.9 eV. It is already over 1 at 0.3 eV, the lowest energy that is looked at, so no onset is given. A clear window, in which it stays under 1 just above the plasmon, is looked for only where the plasmon lies under 5 eV.", "At 633 nm, depending on the polarisation, it reflects 77% across c and 68% along c, a contrast of 8 points by the unrounded values.", "Between 0.5 and 5 eV, a small sphere of it in water absorbs with its most prominent peak at 3.28 eV, where its cross-section for each volume is 108 μm² per μm³ and ε is −3.4 + 2.9i for the polarisation that absorbs most. The sphere's plasmon needs ε₁ near −3.5 and a small ε₂.", "From 7.37 eV to 7.67 eV, ε₁ is negative for one polarisation and positive for another, and that is the widest of several such stretches. But to count as hyperbolic it has to be larger in size than ε₂ in both, and no such range is 0.05 eV wide. Within that stretch it comes nearest at 7.62 eV, where ε is −0.11 + 3.3i across c and 0.13 + 3.6i along c."]}, "run_times": {"this_property": ["r²SCAN single point with independent-particle optics (12 atoms, 243 k-points, 183 bands, k·p interpolation between the k-points): 2.0 min on 4 vCPUs (AMD EPYC)."]}}